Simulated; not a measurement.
{"formula": "BaB4O7", "space_group": "Pmn2_1", "property": "spin–orbit splittings at the band edges", "method": {"name": "r²SCAN with spin–orbit coupling", "program": "dft", "known_error": "In our tests on 11 semiconductors with no atom heavier than tellurium, r²SCAN's split-off energies were typically 5% under the measured ones (in Carrier and Wei, arXiv:cond-mat/0403409), while its gaps are usually too narrow, and its spin splittings have had only one test against measurement (Sakano et al., arXiv:1205.3005)."}, "notes": ["The bands, and so the gap, were made self-consistent with spin–orbit coupling, with no atom moved.", "Coordinates of k are in the reciprocal axes of the conventional cell.", "The remaining notes are on the crystal's structure and ground state.", "The gap in r²SCAN is typically 20 to 30% too narrow, by our tests."], "values": {"r²SCAN_gap_without_the_coupling_eV": 7.54, "r²SCAN_gap_with_the_coupling_eV": 7.54, "valence_top_at": "near k = (0, 0.17, 0.42)", "conduction_bottom_at": "near k = (0.08, 0, 0)", "valence_spin_splitting_meV": 12, "conduction_spin_splitting_meV": 8, "conduction_spin_splitting_coefficient_α_eV_Å": 0.08}, "structure": {"cell": {"a": 10.951, "b": 4.52, "c": 4.301}, "sites": [["Ba", "2a", 0, 0.2199, 0], ["B", "4b", 0.1232, 0.6752, 0.4689], ["B", "4b", 0.2481, 0.8219, -0.0026], ["O", "2a", 0, 0.7529, 0.5701], ["O", "4b", 0.1377, 0.7347, 0.1404], ["O", "4b", 0.1482, 0.3656, 0.5344], ["O", "4b", 0.2174, 0.8766, 0.6441]], "relaxed_in": "r²SCAN", "starting_structure": "a calculated one from the Alexandria database"}, "ground_state": {"method": "r²SCAN", "program": "dft", "energy_above_hull_meV_per_atom": 0, "magnetic_order": "none"}, "notes_on_the_results": {"notes": ["Without the coupling, neither edge is a threefold level that lies clear of the other bands, so no split-off energy is given.", "Spins at the valence edge: the band's two branches lie 12 meV apart, with their spins along [1 0 0]. The edge is a valley away from the k-points at which time reversal makes them meet, so it has no linear coefficient.", "Spins at the conduction edge: the band's two branches lie 7.8 meV apart. The edge lies 0.048 Å⁻¹ from Γ, where time reversal makes them meet, and under 1 meV lower than the band there. Near Γ they part by 2αk, with a linear coefficient α of 0.08 eV Å along [1 0 0], under 0.05 along [0 1 0], and next to nothing at right angles to both. The spins mix Rashba's pattern with Dresselhaus's. Their component along any one axis makes up at most 88% of their squared length, with each direction of k weighted by its splitting squared. Rashba's pattern makes up 18% of the spins' squared length, with the same weights."]}, "run_times": {"this_property": ["r²SCAN+SOC single point with band energies (24 atoms, 48 k-points, with a search for the band edges over many further k-points): 58 s on 16 vCPUs (AMD EPYC)."]}}